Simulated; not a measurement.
{"material": "amorphous Ba₀.₆Y₀.₄O₁.₂ on SiGe₃", "family": "amorphous insulators on silicon, germanium and other cubic channels", "design": {"channel": "SiGe3", "host": "Ba", "guest": "Y", "share": 0.4, "nitrogen": 0}, "what": "one periodic stack of amorphous Ba₀.₆Y₀.₄O₁.₂ and SiGe₃(001), with two interfaces", "formula": "Ba30Y20Ge64O76Si24", "method": "A stack is periodic, with two abrupt interfaces on SiGe₃(001), and has no native oxide, interlayer, hydrogen or fixed charge. The insulator has just enough extra anions to take the electrons of the faces' cut bonds. The channel is an unstrained, ordered cell of eight atoms, and not a random alloy. The insulator was melted and quenched between the faces by the learned potential PET-MAD, with every mass set to 25 u, under restraints that keep the channel whole, its back bonds free of anions, the anions apart and the film unpolarised. Then r²SCAN relaxed it for up to about eight steps at one k-point, with the channel's inner planes held, and lined up the two sides by the potentials at their atoms. The insulator's edges are medians over 6 cells of the glass alone, which PET-MAD quenched and r²SCAN relaxed. They are from PBE0 with 1/ε∞ of exact exchange, in one snapshot of PET-MAD's zero-point and 300 K vibrations. The channel's edges are HSE06's at r²SCAN's lattice, with the valence edge raised as spin–orbit coupling raises r²SCAN's. The code is our DFT code, but for the channel's lattice and spin–orbit shift and the glass's ε∞, which are VASP's.", "check_against_measurements": {"summary": "This method failed its check, against internal photoemission from one group on 12 channels and photoemission from seven groups on silicon. Between channels, a change in the insulator's conduction edge over the channel's valence edge was 0.68 eV off (root mean square), where 0.5 was allowed and predicting no change gives 0.70. A change of insulator was 0.69 eV off for electrons, against 0.64, and 0.87 for holes, against 0.92. Without silica, both were about twice as far off as predicting no change. Against internal photoemission, the conduction edges of insulators other than silica lay 0.5 eV too low on silicon, on average, and 0.5 eV too high on germanium. Barriers for holes were 0.7 eV too high on average, and Al₂O₃'s and HfO₂'s on silicon 0.9 to 2.3 eV too high. Nine of the alloy channels weren't compared, SiGe among them. The channel's gap, which the barrier for electrons subtracts, is unchecked, as are the density, the permittivity and the bonds.", "properties": {}}, "caveats": ["The potential feels no long-range field, and it sets where the ions near the interface end up, and so the interface's dipole. Melting eight pairs again in r²SCAN moved their mean barriers by up to 0.7 eV, and the standard errors leave that out.", "A stack has a gap if r²SCAN gives it over 0.3 eV at its one k-point. The others are averaged in, and the mean is unsound if they are the majority.", "By our own rule, a cell is partly crystallised if its cations' strongest Bragg peak is over half a perfect crystal's. Glassy ones have 0.15 to 0.4 of it, and some lie between.", "The hybrid's gaps of these glasses can miss those of real films by about 2 eV either way. Silica's is 9.9 eV against a measured 8.9 (Afanas'ev and Stesmans, 2000)."], "this_stack": {"electron_barrier_ev": 1.235, "hole_barrier_ev": 2.371, "r2scan_gap_at_one_k_point_ev": 1.141}, "mean_of_all_stacks": {"electron_barrier_ev": 1.89, "hole_barrier_ev": 1.717, "percent_with_a_gap": 70.0}, "partly_crystallised": false, "strongest_bragg_peak_of_the_cations": 0.247, "mean_atom_of_the_channel_faces": {"bonds_to_insulator_anions": 2.062, "bonds_to_insulator_cations": 0.0, "bonds_along_the_face": 0.0, "share_with_under_four_bonds": 0.0}, "largest_force_left_ev_angstrom": 0.145, "quench_ps": 13.8, "structure_from_learned_potential": {"lattice_angstrom": [[11.229, 0.0, 0.0], [0.0, 11.229, 0.0], [0.0, 0.0, 36.194]], "sites_fractional": [["Ge", 0.029, 0.0278, 0.3882], ["Ge", 0.238, 0.2503, 0.3869], ["Ge", 0.0301, 0.5127, 0.386], ["Ge", 0.2356, 0.7356, 0.3841], ["Ge", 0.5145, 0.017, 0.3848], ["Ge", 0.7415, 0.2383, 0.387], ["Ge", 0.5266, 0.5214, 0.3929], ["Ge", 0.744, 0.7284, 0.3877], ["Ge", 0.3708, 0.1278, 0.3483], ["Ge", 0.3815, 0.6197, 0.3499], ["Ge", 0.8809, 0.1254, 0.3487], ["Ge", 0.8795, 0.6182, 0.3485], ["Si", 0.1328, 0.3796, 0.3455], ["Si", 0.1254, 0.8796, 0.3484], ["Si", 0.6304, 0.3831, 0.3507], ["Si", 0.6333, 0.874, 0.3497], ["Si", 0.2498, 0.9993, 0.3106], ["Si", 0.2557, 0.5018, 0.3099], ["Si", 0.7522, 0.9996, 0.3113], ["Si", 0.7515, 0.4987, 0.3107], ["Ge", 0.0024, 0.2543, 0.3101], ["Ge", 0.9994, 0.7537, 0.3109], ["Ge", 0.5028, 0.2562, 0.3118], ["Ge", 0.5036, 0.7527, 0.3116], ["Ge", 0.1264, 0.1236, 0.2715], ["Ge", 0.3736, 0.3764, 0.2715], ["Ge", 0.1264, 0.6236, 0.2715], ["Ge", 0.3736, 0.8764, 0.2715], ["Ge", 0.6264, 0.1236, 0.2715], ["Ge", 0.8736, 0.3764, 0.2715], ["Ge", 0.6264, 0.6236, 0.2715], ["Ge", 0.8736, 0.8764, 0.2715], ["Ge", 0.0014, 0.9986, 0.2318], ["Ge", 0.2486, 0.2514, 0.2318], ["Ge", 0.0014, 0.4986, 0.2318], ["Ge", 0.2486, 0.7514, 0.2318], ["Ge", 0.5014, 0.9986, 0.2318], ["Ge", 0.7486, 0.2514, 0.2318], ["Ge", 0.5014, 0.4986, 0.2318], ["Ge", 0.7486, 0.7514, 0.2318], ["Ge", 0.3736, 0.1236, 0.193], ["Ge", 0.3736, 0.6236, 0.193], ["Ge", 0.8736, 0.1236, 0.193], ["Ge", 0.8736, 0.6236, 0.193], ["Si", 0.1264, 0.3764, 0.193], ["Si", 0.1264, 0.8764, 0.193], ["Si", 0.6264, 0.3764, 0.193], ["Si", 0.6264, 0.8764, 0.193], ["Si", 0.2486, 0.9986, 0.1551], ["Si", 0.2486, 0.4986, 0.1551], ["Si", 0.7486, 0.9986, 0.1551], ["Si", 0.7486, 0.4986, 0.1551], ["Ge", 0.0014, 0.2514, 0.1551], ["Ge", 0.0014, 0.7514, 0.1551], ["Ge", 0.5014, 0.2514, 0.1551], ["Ge", 0.5014, 0.7514, 0.1551], ["Ge", 0.1264, 0.1236, 0.1163], ["Ge", 0.3736, 0.3764, 0.1163], ["Ge", 0.1264, 0.6236, 0.1163], ["Ge", 0.3736, 0.8764, 0.1163], ["Ge", 0.6264, 0.1236, 0.1163], ["Ge", 0.8736, 0.3764, 0.1163], ["Ge", 0.6264, 0.6236, 0.1163], ["Ge", 0.8736, 0.8764, 0.1163], ["Ge", 0.998, 0.0045, 0.0775], ["Ge", 0.2527, 0.2469, 0.0746], ["Ge", 0.0069, 0.4987, 0.0763], ["Ge", 0.2487, 0.7494, 0.0755], ["Ge", 0.5026, 0.0, 0.0735], ["Ge", 0.7428, 0.2547, 0.0772], ["Ge", 0.4943, 0.5072, 0.0764], ["Ge", 0.7421, 0.7542, 0.075], ["Ge", 0.3814, 0.1265, 0.0319], ["Ge", 0.3816, 0.6351, 0.0338], ["Ge", 0.8651, 0.1247, 0.0396], ["Ge", 0.8739, 0.624, 0.0398], ["Si", 0.1359, 0.3793, 0.0365], ["Si", 0.1264, 0.8872, 0.0396], ["Si", 0.6254, 0.3876, 0.0397], ["Si", 0.6242, 0.879, 0.0317], ["Si", 0.2557, 0.9909, 0.9976], ["Si", 0.2796, 0.4779, 0.9978], ["Si", 0.7698, 0.9902, 0.9965], ["Si", 0.7658, 0.4898, 0.0026], ["Ge", 0.9775, 0.272, 0.0041], ["Ge", 0.9788, 0.7758, 0.0045], ["Ge", 0.502, 0.2829, 0.9949], ["Ge", 0.489, 0.7985, 0.9806], ["O", 0.4011, 0.6552, 0.4823], ["O", 0.2274, 0.3394, 0.5804], ["O", 0.7122, 0.2408, 0.8214], ["O", 0.3087, 0.2097, 0.8725], ["O", 0.2757, 0.8842, 0.6157], ["Y", 0.3259, 0.069, 0.7224], ["Y", 0.1546, 0.8251, 0.7849], ["Ba", 0.3289, 0.3981, 0.8297], ["O", 0.4851, 0.471, 0.4371], ["O", 0.4767, 0.0004, 0.4315], ["O", 0.3834, 0.3882, 0.9806], ["O", 0.5367, 0.8955, 0.9446], ["Ba", 0.832, 0.0501, 0.8387], ["Ba", 0.886, 0.6042, 0.91], ["O", 0.2926, 0.9151, 0.8238], ["O", 0.6284, 0.1258, 0.3946], ["O", 0.9584, 0.395, 0.5185], ["Ba", 0.9328, 0.1695, 0.7518], ["O", 0.0025, 0.6987, 0.7693], ["O", 0.6244, 0.6394, 0.4067], ["O", 0.4168, 0.1496, 0.5383], ["O", 0.2269, 0.8131, 0.9066], ["Y", 0.9167, 0.0009, 0.544], ["O", 0.8716, 0.8872, 0.9868], ["Y", 0.2305, 0.7191, 0.955], ["O", 0.2489, 0.4422, 0.7615], ["O", 0.5939, 0.8923, 0.4998], ["O", 0.1311, 0.1431, 0.4049], ["Y", 0.7124, 0.7877, 0.5401], ["O", 0.5808, 0.7128, 0.8067], ["Ba", 0.0953, 0.8405, 0.4724], ["Ba", 0.264, 0.4972, 0.63], ["Ba", 0.0631, 0.5112, 0.8033], ["O", 0.586, 0.9843, 0.8648], ["Ba", 0.5965, 0.5762, 0.6182], ["O", 0.4128, 0.9761, 0.6774], ["O", 0.8164, 0.853, 0.5855], ["Ba", 0.1816, 0.1179, 0.8155], ["Y", 0.1914, 0.326, 0.7197], ["O", 0.784, 0.5308, 0.6622], ["Y", 0.5456, 0.5424, 0.5045], ["O", 0.5127, 0.4562, 0.7961], ["Ba", 0.4044, 0.6103, 0.7584], ["O", 0.0334, 0.7386, 0.96], ["Ba", 0.8009, 0.037, 0.6295], ["O", 0.4301, 0.7051, 0.6545], ["Ba", 0.0315, 0.7718, 0.6062], ["O", 0.0165, 0.3826, 0.6982], ["O", 0.4752, 0.4801, 0.8762], ["Y", 0.8417, 0.3524, 0.6685], ["Ba", 0.321, 0.7308, 0.5506], ["O", 0.1294, 0.6891, 0.6661], ["Ba", 0.9632, 0.6138, 0.7034], ["O", 0.2588, 0.867, 0.7349], ["Ba", 0.597, 0.2794, 0.7616], ["Y", 0.79, 0.2536, 0.9389], ["O", 0.5727, 0.0488, 0.6088], ["Ba", 0.4991, 0.9358, 0.8009], ["O", 0.334, 0.8707, 0.984], ["O", 0.2011, 0.051, 0.9612], ["O", 0.4385, 0.119, 0.7668], ["O", 0.0047, 0.0125, 0.5976], ["Ba", 0.7713, 0.3262, 0.5534], ["Y", 0.2738, 0.5211, 0.4596], ["O", 0.5721, 0.3562, 0.515], ["O", 0.9888, 0.2741, 0.8085], ["Y", 0.4285, 0.8419, 0.4662], ["Ba", 0.8355, 0.7562, 0.8099], ["O", 0.7468, 0.0946, 0.5358], ["Ba", 0.5604, 0.2329, 0.8746], ["O", 0.9801, 0.4471, 0.4262], ["O", 0.1448, 0.6151, 0.4046], ["O", 0.2442, 0.6568, 0.8086], ["O", 0.8197, 0.54, 0.8299], ["Y", 0.4698, 0.8895, 0.6254], ["Ba", 0.1586, 0.3255, 0.92], ["O", 0.2876, 0.3948, 0.5042], ["O", 0.0223, 0.4438, 0.8788], ["Y", 0.5627, 0.0283, 0.548], ["O", 0.9735, 0.9955, 0.4317], ["Ba", 0.991, 0.9806, 0.9287], ["O", 0.2838, 0.8042, 0.4242], ["O", 0.8566, 0.3815, 0.9877], ["O", 0.488, 0.3783, 0.6132], ["O", 0.7484, 0.2405, 0.7074], ["O", 0.4526, 0.5466, 0.5561], ["Y", 0.2776, 0.8066, 0.6752], ["Ba", 0.1994, 0.1028, 0.5896], ["Y", 0.6658, 0.8576, 0.9014], ["O", 0.1324, 0.6013, 0.4927], ["O", 0.8191, 0.768, 0.4275], ["O", 0.7645, 0.2593, 0.4345], ["O", 0.7286, 0.3968, 0.899], ["Ba", 0.3549, 0.0054, 0.9067], ["O", 0.208, 0.5228, 0.9612], ["Ba", 0.8986, 0.5903, 0.4788], ["O", 0.5383, 0.8291, 0.5717], ["Y", 0.6228, 0.552, 0.8371], ["Y", 0.566, 0.5236, 0.9277], ["O", 0.987, 0.2194, 0.9581], ["Y", 0.8669, 0.3477, 0.8511], ["Ba", 0.2588, 0.1322, 0.4873], ["O", 0.8809, 0.8465, 0.5078], ["O", 0.1488, 0.5998, 0.5797], ["O", 0.4416, 0.6735, 0.9514], ["Ba", 0.9743, 0.25, 0.4626], ["O", 0.3367, 0.2467, 0.6909], ["O", 0.2856, 0.3135, 0.4283], ["Ba", 0.3633, 0.7235, 0.861], ["O", 0.717, 0.5587, 0.9669], ["O", 0.012, 0.96, 0.7999], ["Ba", 0.7544, 0.9676, 0.4544], ["O", 0.2949, 0.9087, 0.5005], ["Y", 0.1306, 0.457, 0.5388], ["Ba", 0.5283, 0.2538, 0.4557], ["O", 0.8737, 0.1826, 0.8899], ["O", 0.7155, 0.6024, 0.5257], ["O", 0.7535, 0.0586, 0.9574], ["O", 0.6446, 0.6645, 0.8921], ["O", 0.0627, 0.0855, 0.5147], ["O", 0.8486, 0.8585, 0.8827], ["O", 0.1559, 0.1543, 0.7425], ["Ba", 0.5343, 0.2151, 0.6557], ["O", 0.5809, 0.2856, 0.9519], ["Y", 0.4141, 0.3463, 0.5565], ["O", 0.8052, 0.2556, 0.6196]]}, "structure_after_r2scan": {"lattice_angstrom": [[11.229, 0.0, 0.0], [0.0, 11.229, 0.0], [0.0, 0.0, 36.194]], "sites_fractional": [["Ge", 0.0193, 0.0192, 0.3848], ["Ge", 0.2348, 0.2375, 0.3883], ["Ge", 0.0255, 0.5074, 0.3847], ["Ge", 0.2357, 0.7277, 0.3853], ["Ge", 0.5183, 0.009, 0.3839], ["Ge", 0.7367, 0.235, 0.3873], ["Ge", 0.5225, 0.5183, 0.3907], ["Ge", 0.7413, 0.7245, 0.3877], ["Ge", 0.3712, 0.1212, 0.3492], ["Ge", 0.3786, 0.6172, 0.3489], ["Ge", 0.8765, 0.1259, 0.3473], ["Ge", 0.878, 0.6172, 0.3481], ["Si", 0.1348, 0.3742, 0.3466], ["Si", 0.1277, 0.8738, 0.3488], ["Si", 0.6297, 0.3797, 0.3503], ["Si", 0.635, 0.8703, 0.3489], ["Si", 0.2488, 0.9969, 0.3104], ["Si", 0.2532, 0.4988, 0.3095], ["Si", 0.7504, 0.9988, 0.3103], ["Si", 0.7503, 0.4973, 0.3102], ["Ge", 0.0026, 0.254, 0.3097], ["Ge", 0.9994, 0.7521, 0.3105], ["Ge", 0.5012, 0.2531, 0.3118], ["Ge", 0.5028, 0.7509, 0.311], ["Ge", 0.1264, 0.1236, 0.2715], ["Ge", 0.3736, 0.3764, 0.2715], ["Ge", 0.1264, 0.6236, 0.2715], ["Ge", 0.3736, 0.8764, 0.2715], ["Ge", 0.6264, 0.1236, 0.2715], ["Ge", 0.8736, 0.3764, 0.2715], ["Ge", 0.6264, 0.6236, 0.2715], ["Ge", 0.8736, 0.8764, 0.2715], ["Ge", 0.0014, 0.9986, 0.2318], ["Ge", 0.2486, 0.2514, 0.2318], ["Ge", 0.0014, 0.4986, 0.2318], ["Ge", 0.2486, 0.7514, 0.2318], ["Ge", 0.5014, 0.9986, 0.2318], ["Ge", 0.7486, 0.2514, 0.2318], ["Ge", 0.5014, 0.4986, 0.2318], ["Ge", 0.7486, 0.7514, 0.2318], ["Ge", 0.3736, 0.1236, 0.193], ["Ge", 0.3736, 0.6236, 0.193], ["Ge", 0.8736, 0.1236, 0.193], ["Ge", 0.8736, 0.6236, 0.193], ["Si", 0.1264, 0.3764, 0.193], ["Si", 0.1264, 0.8764, 0.193], ["Si", 0.6264, 0.3764, 0.193], ["Si", 0.6264, 0.8764, 0.193], ["Si", 0.2486, 0.9986, 0.1551], ["Si", 0.2486, 0.4986, 0.1551], ["Si", 0.7486, 0.9986, 0.1551], ["Si", 0.7486, 0.4986, 0.1551], ["Ge", 0.0014, 0.2514, 0.1551], ["Ge", 0.0014, 0.7514, 0.1551], ["Ge", 0.5014, 0.2514, 0.1551], ["Ge", 0.5014, 0.7514, 0.1551], ["Ge", 0.1264, 0.1236, 0.1163], ["Ge", 0.3736, 0.3764, 0.1163], ["Ge", 0.1264, 0.6236, 0.1163], ["Ge", 0.3736, 0.8764, 0.1163], ["Ge", 0.6264, 0.1236, 0.1163], ["Ge", 0.8736, 0.3764, 0.1163], ["Ge", 0.6264, 0.6236, 0.1163], ["Ge", 0.8736, 0.8764, 0.1163], ["Ge", 0.994, 0.0058, 0.0782], ["Ge", 0.2506, 0.2478, 0.0752], ["Ge", 0.0064, 0.4981, 0.0766], ["Ge", 0.2484, 0.7485, 0.0764], ["Ge", 0.5033, 0.9994, 0.0748], ["Ge", 0.7424, 0.254, 0.0774], ["Ge", 0.4941, 0.5067, 0.0765], ["Ge", 0.7433, 0.7544, 0.0758], ["Ge", 0.3772, 0.1224, 0.0344], ["Ge", 0.3763, 0.6312, 0.0339], ["Ge", 0.8616, 0.1237, 0.0386], ["Ge", 0.8711, 0.6207, 0.0403], ["Si", 0.1331, 0.3783, 0.0361], ["Si", 0.1202, 0.8822, 0.0422], ["Si", 0.622, 0.3845, 0.0399], ["Si", 0.6243, 0.8777, 0.0334], ["Si", 0.2473, 0.9863, 0.0022], ["Si", 0.2769, 0.4748, 0.9972], ["Si", 0.7683, 0.983, 0.9969], ["Si", 0.7598, 0.4892, 0.0029], ["Ge", 0.9732, 0.2718, 0.0039], ["Ge", 0.9786, 0.7702, 0.0054], ["Ge", 0.4952, 0.2748, 0.9974], ["Ge", 0.479, 0.7874, 0.9868], ["O", 0.4148, 0.6547, 0.4873], ["O", 0.2155, 0.3192, 0.5764], ["O", 0.6806, 0.2494, 0.8263], ["O", 0.2935, 0.2216, 0.8726], ["O", 0.2729, 0.8493, 0.6141], ["Y", 0.2985, 0.0611, 0.7221], ["Y", 0.1305, 0.8306, 0.7827], ["Ba", 0.3179, 0.4146, 0.827], ["O", 0.4731, 0.4693, 0.4343], ["O", 0.4878, 0.9782, 0.4304], ["O", 0.3812, 0.3829, 0.9818], ["O", 0.5317, 0.8881, 0.952], ["Ba", 0.8037, 0.0611, 0.8417], ["Ba", 0.8736, 0.6119, 0.9098], ["O", 0.2696, 0.9283, 0.8173], ["O", 0.6238, 0.1237, 0.3955], ["O", 0.9639, 0.3847, 0.5147], ["Ba", 0.9175, 0.153, 0.7527], ["O", 0.9783, 0.7031, 0.7697], ["O", 0.6176, 0.6375, 0.4042], ["O", 0.4058, 0.1338, 0.5537], ["O", 0.224, 0.8333, 0.9088], ["Y", 0.9173, 0.9888, 0.5451], ["O", 0.871, 0.8806, 0.9884], ["Y", 0.2295, 0.7207, 0.9541], ["O", 0.2377, 0.4475, 0.7601], ["O", 0.5896, 0.8958, 0.5052], ["O", 0.1201, 0.1334, 0.402], ["Y", 0.7081, 0.7767, 0.5423], ["O", 0.554, 0.7393, 0.8075], ["Ba", 0.0866, 0.847, 0.4705], ["Ba", 0.2284, 0.4597, 0.6315], ["Ba", 0.0399, 0.5144, 0.8021], ["O", 0.5727, 0.9957, 0.8724], ["Ba", 0.5706, 0.5583, 0.6253], ["O", 0.3587, 0.9829, 0.6707], ["O", 0.8172, 0.8419, 0.5869], ["Ba", 0.1449, 0.122, 0.8226], ["Y", 0.1685, 0.3224, 0.722], ["O", 0.7526, 0.52, 0.6711], ["Y", 0.5423, 0.5236, 0.5083], ["O", 0.5004, 0.4766, 0.7933], ["Ba", 0.3873, 0.6268, 0.7544], ["O", 0.0322, 0.7359, 0.9605], ["Ba", 0.7998, 0.041, 0.6266], ["O", 0.4223, 0.7067, 0.6667], ["Ba", 0.031, 0.7613, 0.6019], ["O", 0.9959, 0.3787, 0.7014], ["O", 0.4668, 0.4969, 0.8749], ["Y", 0.8229, 0.3461, 0.6719], ["Ba", 0.3197, 0.7181, 0.5521], ["O", 0.1028, 0.6817, 0.6651], ["Ba", 0.9368, 0.6152, 0.7039], ["O", 0.2296, 0.8674, 0.732], ["Ba", 0.5938, 0.2903, 0.7627], ["Y", 0.7787, 0.2476, 0.9405], ["O", 0.5701, 0.0313, 0.6179], ["Ba", 0.4844, 0.9649, 0.8045], ["O", 0.3246, 0.8678, 0.987], ["O", 0.1911, 0.0505, 0.9666], ["O", 0.45, 0.1142, 0.7539], ["O", 0.0191, 0.0054, 0.5967], ["Ba", 0.7776, 0.319, 0.5519], ["Y", 0.2814, 0.541, 0.4599], ["O", 0.5656, 0.333, 0.5175], ["O", 0.9531, 0.2715, 0.8091], ["Y", 0.4297, 0.8399, 0.4695], ["Ba", 0.8223, 0.7729, 0.8118], ["O", 0.7472, 0.0834, 0.5495], ["Ba", 0.5334, 0.2521, 0.8796], ["O", 0.9693, 0.4445, 0.4244], ["O", 0.1384, 0.6094, 0.4035], ["O", 0.2198, 0.6657, 0.8078], ["O", 0.7968, 0.5462, 0.8303], ["Y", 0.464, 0.8714, 0.6302], ["Ba", 0.1393, 0.3337, 0.9181], ["O", 0.3058, 0.4077, 0.505], ["O", 0.0054, 0.453, 0.8761], ["Y", 0.5599, 0.018, 0.5557], ["O", 0.9579, 0.9849, 0.4272], ["Ba", 0.9938, 0.9743, 0.9297], ["O", 0.287, 0.7682, 0.429], ["O", 0.8502, 0.3812, 0.9877], ["O", 0.4503, 0.3664, 0.6207], ["O", 0.7373, 0.2246, 0.7095], ["O", 0.4623, 0.5331, 0.5613], ["Y", 0.2527, 0.7974, 0.6739], ["Ba", 0.2191, 0.0933, 0.6086], ["Y", 0.6633, 0.8747, 0.9083], ["O", 0.135, 0.6027, 0.493], ["O", 0.8096, 0.7589, 0.4291], ["O", 0.7578, 0.2582, 0.4347], ["O", 0.715, 0.3982, 0.9039], ["Ba", 0.3622, 0.0166, 0.9183], ["O", 0.2089, 0.5222, 0.9602], ["Ba", 0.8968, 0.5855, 0.4778], ["O", 0.5349, 0.8182, 0.577], ["Y", 0.6028, 0.5747, 0.835], ["Y", 0.5607, 0.5435, 0.9262], ["O", 0.9793, 0.2199, 0.9578], ["Y", 0.8409, 0.3566, 0.8525], ["Ba", 0.2454, 0.1319, 0.5008], ["O", 0.8722, 0.8351, 0.5093], ["O", 0.146, 0.5793, 0.5797], ["O", 0.4325, 0.6729, 0.9528], ["Ba", 0.9741, 0.2404, 0.4573], ["O", 0.2799, 0.2298, 0.6843], ["O", 0.2794, 0.2845, 0.432], ["Ba", 0.3431, 0.747, 0.857], ["O", 0.7072, 0.5608, 0.9682], ["O", 0.9797, 0.9595, 0.7994], ["Ba", 0.748, 0.9584, 0.4554], ["O", 0.2897, 0.9103, 0.5007], ["Y", 0.133, 0.4504, 0.5355], ["Ba", 0.5123, 0.2511, 0.4537], ["O", 0.8641, 0.1902, 0.8906], ["O", 0.7133, 0.5916, 0.5253], ["O", 0.7503, 0.0403, 0.9559], ["O", 0.6409, 0.6805, 0.8933], ["O", 0.0373, 0.0636, 0.5052], ["O", 0.8422, 0.8648, 0.8847], ["O", 0.1457, 0.1564, 0.7503], ["Ba", 0.5072, 0.1973, 0.6612], ["O", 0.5692, 0.2484, 0.9549], ["Y", 0.4084, 0.3358, 0.5605], ["O", 0.7963, 0.2648, 0.6204]]}, "definitions": "The barrier for holes is the channel's valence edge less the insulator's, and that for electrons is the insulator's conduction edge less the channel's. By our own rule, the glass's valence edge passes over one filled level for every 20 anions, which in oxides usually puts it 0.2 to 0.7 eV under the highest, and with nitrogen can put it further. Its conduction edge passes over up to as many empty levels that are spread over fewer than ten atoms.", "run_times": ["r²SCAN and HSE06 on the channel's crystal in our DFT code (8 atoms): 227 s on 16 vCPUs (AMD EPYC).", "melt, quench and vibrations of the glass with PET-MAD, 6 runs (88 atoms): 1,200 to 1,798 s each on 4 vCPUs (AMD EPYC).", "r²SCAN relaxation of the glass in our DFT code, 6 runs (88 atoms): 262 to 971 s each on 16 vCPUs (AMD EPYC, Intel Xeon).", "levels of the glass in our DFT code, once with HSE06 and twice with dielectric-dependent PBE0, 6 runs (88 atoms): 263 to 503 s each on 16 vCPUs (AMD EPYC, Intel Xeon).", "melt and quench of the insulator on the channel with PET-MAD, 10 runs (214 atoms): 664 to 1,320 s each on 16 vCPUs (AMD EPYC, Intel Xeon).", "r²SCAN relaxation of the stack in our DFT code, 10 runs (214 atoms): 333 to 560 s each on 16 vCPUs (AMD EPYC, Intel Xeon)."]}